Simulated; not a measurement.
{"formula": "MgCo2(PO4)2F2", "space_group": "P-1", "property": "refractive index and optical absorption", "method": {"name": "r²SCAN+U by independent particles, moved to HSE06's gap, without excitons, local fields, phonons or spin–orbit coupling", "program": "dft", "known_error": "We have no test on magnets, and in our tests on 54 other crystals with direct gaps over 1.2 eV, it missed the refractive index measured below the gap by 3% on average."}, "notes": ["The onsets share the error of HSE06's gap. In our tests on 44 magnetic insulators of 3d metals, HSE06 missed the measured gap, mostly an edge of absorption, by 0.7 eV on average, and was usually too wide.", "The remaining notes are on the crystal's structure and ground state.", "In our tests on oxides, the gap in r²SCAN with a U missed measured ones by 0.5 eV on average, and was about as often too wide as too narrow.", "r²SCAN+U can choose the wrong magnetic order, or give one to a crystal that really has none."], "caution": "Some of these results are doubtful; see the notes after them.", "structure": {"cell": {"a": 5.094, "b": 5.324, "c": 7.232, "alpha": 110.72, "beta": 108.3, "gamma": 92.15}, "sites": [["Mg", "1a", 0, 0, 0], ["Co", "1c", 0, 0.5, 0], ["Co", "1f", 0.5, 0, 0.5], ["P", "2i", 0.384, 0.5895, 0.7406], ["O", "2i", 0.1777, 0.6695, 0.8643], ["O", "2i", 0.3138, 0.3112, 0.0918], ["O", "2i", 0.3326, 0.2782, 0.6393], ["O", "2i", 0.3361, 0.7322, 0.5897], ["F", "2i", 0.1468, 0.8692, 0.2336]], "relaxed_in": "r²SCAN+U (U = 2.3 eV on Co)", "starting_structure": "a calculated one from the Materials Project"}, "values": {"refractive_index_at_long_wavelengths": 1.92, "electronic_permittivity": 3.67, "refractive_index_at_589_nm": 2.14, "refractive_index_at_589_nm_by_polarisation": {"at 60° from c": 1.83, "at 34° from b": 2.21, "at 30° from c": 2.35}, "birefringence_at_long_wavelengths": 0.28, "birefringence_at_589_nm": 0.518, "abbe_number": null, "onset_of_direct_absorption_at_1_per_μm_eV": 2.44, "onset_above_band_gap_eV": 0.02, "onset_of_direct_absorption_at_10_per_μm_eV": 2.52, "direct_absorption_at_589_nm_per_μm": 0, "efficiency_of_an_ideal_solar_cell_0.5_μm_thick_by_direct_absorption_percent": 13.5}, "ground_state": {"method": "r²SCAN+U", "program": "dft", "energy_above_hull_meV_per_atom": 77, "magnetic_order": "antiferromagnetic", "kind_of_order_is_decided_in_this_method": false}, "notes_on_the_results": {"notes": ["Every transition is moved up by 1.25 eV, which makes the least direct gap 2.44 eV, as in HSE06. That is also its band gap, to within 0.02 eV.", "The transition across r²SCAN+U's least direct gap is forbidden or nearly so: its Kane energy 2|p|²/m is under 0.01 eV. No transition at that point up to 3.0 eV higher has a mean Kane energy of 1 eV. But absorption is strong just above that gap, so the transition across the least direct gap doesn't describe the edge.", "Some polarisation reaches 1 per μm at 2.44 eV, and at 2.65 eV all of them do, a spread of 0.21 eV. The first polarisation lies at 33° from b and the last at 57° from b, 85° apart.", "Up to 9 eV, the mean ε₂, smoothed by 0.1 eV, has peaks of 3.0 at 2.9 eV, 2.9 at 3.3 eV and 0.58 at 7.7 eV.", "The mean index rises by 0.4693 from 656 to 486 nm, for an Abbe number of 2.4, which doesn't count, since the crystal absorbs at or near those wavelengths.", "Sunlight (AM1.5G) offers 7.2 mA/cm² above the band gap of 2.42 eV, of which a film 500 nm thick on a mirror, with no reflection at its front, absorbs 6.9. With only the radiative loss of a perfect absorber with that gap, a film's efficiency would be 13.5%. That is as uncertain as the absorption near the edge.", "The shift exceeds the gap that it corrects, so the strength of the absorption near the edge is uncertain. Where that absorption is strong, the index is uncertain too, even at long wavelengths. In a magnet one shift for all transitions is crude, and those within an ion's own shell, which colour many such crystals, are missing.", "The remaining notes are on the crystal's structure and ground state.", "Learned potentials relaxed some other structures of this formula and put them higher, and DFT didn't calculate them, so one may still be lower."]}, "run_times": {"this_property": ["HSE06 single point with band energies (30 atoms, 3×3×3 k-mesh, bands at 9 k-points, spin-polarised): 83 s on 16 vCPUs (AMD EPYC).", "r²SCAN+U single point with independent-particle optics (30 atoms, 120 k-points, 60-point k-mesh for the optics, 215 bands, k·p interpolation between the k-points, spin-polarised): 2.0 min on 16 vCPUs (AMD EPYC).", "r²SCAN+U single point with independent-particle optics (30 atoms, 120 k-points, 1 k-point for the optics, 58 empty bands, spin-polarised): 1.9 min on 16 vCPUs (AMD EPYC).", "Together these used 85 vCPU-minutes."]}}